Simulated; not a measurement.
{"formula": "Sc3Ni8Ga4", "space_group": "Fm-3m", "property": "optical response and colour of a metal", "method": {"name": "r²SCAN", "program": "dft", "known_error": "In our tests on 21 metals, its reflectance near 633 nm missed the measured one by 4 percentage points in the median, but by 19 to 28 in copper, TiN and AuAl₂, and in an earlier test by 38 in VN."}, "notes": ["The spectrum is that of independent particles, without local fields or spin–orbit coupling. The free electrons' damping isn't calculated, but taken as 0.1 eV. The transitions between bands are smeared by 0.1 eV, and their lifetimes, which would smooth peaks and dips, are left out.", "A reflectance is a flat surface's at normal incidence, and the colour is that of its mirror reflection in daylight. They and ε are means over polarisations. The film is free-standing and has that mean ε, and the sunlight is AM1.5G. The sphere is far smaller than the wavelength, and a value for a range is a mean over photon energy.", "The lowest plasmon is taken as the first energy at which ε₁ rises through zero with an ε₂ under 2, or under 5 if that zero is sharp. The strongest peak of energy loss can lie far higher. Over 8 eV ε₁ often grazes zero, so the plasmon can be many eV wide, and another zero could have counted. Its energy hasn't been tested against measurement."], "values": {"unscreened_plasma_energy_of_free_electrons_eV": 3.21, "lowest_plasmon_eV": 14.55, "interband_onset_eV": null, "reflectance_percent": {"450 nm": 49, "550 nm": 58, "633 nm": 61, "650 nm": 61}, "permittivity_at_633_nm": {"ε1": -7.1, "ε2": 17}, "interband_ε2": {"0.5 eV": 101, "0.75 eV": 51, "1 eV": 37, "1.25 eV": 30, "1.5 eV": 25, "2 eV": 16, "3 eV": 12, "5 eV": 7.0}, "plasmonic_quality_−ε1/ε2_at_633_nm": 0.42, "colour_CIELAB": {"L*": 80, "a*": 0, "b*": 8, "C*": 8}, "sunlight_absorbed_by_an_opaque_piece_percent": 36, "daylight_through_a_10_nm_film_percent": 29, "absorption_of_a_small_sphere_in_water_um2_per_um3": {"400 to 700 nm": 20, "700 to 1350 nm": 4.8}, "mean_interband_ε2_from_800_to_2500_nm": 44}, "structure": {"cell": {"a": 11.706}, "sites": [["Sc", "24e", 0.229, 0, 0], ["Ni", "32f", 0.1718, 0.1718, 0.1718], ["Ni", "32f", 0.3776, 0.3776, 0.3776], ["Ga", "4a", 0, 0, 0], ["Ga", "4b", 0.5, 0.5, 0.5], ["Ga", "24d", 0, 0.25, 0.25]], "relaxed_in": "r²SCAN", "starting_structure": "a calculated one from the Alexandria database"}, "ground_state": {"method": "r²SCAN", "program": "dft", "energy_above_hull_meV_per_atom": 19, "magnetic_order": "none"}, "notes_on_the_results": {"notes": ["The mean ε₁ first rises through zero at 7.35 eV, but with an ε₂ of 4.5 that is too damped to count as a plasmon. With such a loss a zero counts only if its width is under a fifth of its energy, and this one's width is 3.87 eV. The lowest zero that is sharp, or has little loss, is the plasmon at 14.55 eV.", "The mean ε₂ of the transitions between bands is already over 1 at 0.3 eV, the lowest energy that is looked at, so no onset is given. A clear window, in which it stays under 1 just above the plasmon, is looked for only where the plasmon lies under 5 eV.", "The absorption of a small sphere of it in water has no strong, clear peak between 0.5 and 5 eV, but rises to 69 μm² per μm³ by 5 eV. The sphere's plasmon needs ε₁ near −3.5 and a small ε₂."]}, "run_times": {"this_property": ["r²SCAN single point with independent-particle optics (30 atoms, 6×6×6 k-mesh, 466 bands, k·p interpolation between the k-points): 94 s on 16 vCPUs (Intel Xeon)."]}}